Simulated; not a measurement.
{"material": "amorphous SiO₂/largely crystalline HfO₂ with an oxide layer of 50% Nd and 50% Sc", "family": "dipole layers between amorphous silica and largely crystalline hafnia", "design": {"dopant": "Sc", "codopant": "Nd", "share": 50}, "added_cations_1e14_per_cm2": {"Nd": 3.63, "Sc": 3.63}, "method": "Learned potentials made this structure. NEP89 quenched the two films, and PET-MAD relaxed them, and then, with every mass set to 25 u, melted the middle of the stack at 5000 K, held it at 3200 K for 4.5 ps, cooled it to 1400 K in 9 ps and then to 100 K, and relaxed it. r²SCAN in our DFT code at 500 eV (PAW, Γ point, dipole correction) then relaxed it for up to 12 steps, towards 0.12 eV/Å. Atoms tagged 0 stayed where the potentials put them, and those tagged 2 moved as one body. The undoped stacks' and crystalline oxides' values were calculated beforehand in our DFT code, with the same PAW files. A threshold shift is the vacuum step of a blank, which is the same stack with a layer of HfO₂, less this stack's. The learned potential is poor for open 4f shells, so it melted La in place of Nd, and only the DFT relaxation tells the two apart. There Nd is trivalent, with its 4f electrons held in the core, so their levels are left out of the gap.", "check_against_measurements": "This method missed its check: for six elements, differences between mean shifts were 0.32 V off, where 0.25 was allowed and predicting no change gives 0.44. That supports a large change's direction, and not its size. The other quantities are unchecked. No measured shift was compared for Nd. Measured with Sc alone, in other stacks: −0.05 V for a whole film of its oxide, with fixed charge taken out (Adachi et al., ECS Transactions 11(4), 157, 2007).", "limits": "There is no silicon channel, gate metal or fixed charge, and the layer was put at the interface by hand. The potentials have no explicit long-range electrostatics. PET-MAD's energies favour large dipoles more than r²SCAN's do, so it probably exaggerates differences between layers. The slab's free faces can set its gap. The melt's height is fixed by an assumed volume for each oxide, which the added thickness mostly repeats.", "note": "This is one small glass. Its step scatters from glass to glass by 0.6 to 1.2 V, depending on the layer, so only the mean of many is a prediction. A state's shares are as our DFT code divides it among the atoms, and another division would give other shares.", "caution": "Some of these results are doubtful; see the notes after them.", "zero_of_the_shifts": "The blank only adds HfO₂ to HfO₂, which should shift nothing, yet its vacuum step lies 0.26 ± 0.05 V from that of the stack with no layer, for an unknown cause. So the zero of these shifts is unsure by about that much, and those from the blank were mostly more negative than the measured ones.", "threshold_shift_of_all_cells_V": {"mean": -0.433, "standard_error": 0.063, "cells": 128, "mean_from_the_stack_with_no_layer": -0.168}, "r2SCAN": {"vacuum_step_hafnia_less_silica_eV": -1.775, "slab_gap_eV": 3.823, "highest_filled_state_shares": {"O": 0.95, "Si": 0.02, "Hf": 0.0, "Sc": 0.02, "Nd": 0.01}, "lowest_empty_state_shares": {"O": 0.47, "Si": 0.01, "Hf": 0.48, "Sc": 0.03, "Nd": 0.01}, "threshold_shift_V": 0.36, "largest_force_left_eV_per_angstrom": 0.458, "dopants": {"Nd": {"effective_coordination_number": 5.15, "oxygen_bond_angstrom": 2.397, "share_of_its_oxygens_on_Si": 0.68, "share_of_its_oxygens_on_Hf": 0.41}, "Sc": {"effective_coordination_number": 5.21, "oxygen_bond_angstrom": 2.072, "share_of_its_oxygens_on_Si": 0.5, "share_of_its_oxygens_on_Hf": 0.56}}, "Si_O_Si_bridges": 37, "oxygens_on_one_Si": 22, "O_O_bonds": 0}, "structure_from_the_learned_potentials": {"cell_angstrom": [10.5, 10.5, 29.0], "elements": "O O O O O Si Si O Si Si Si O Si Si O O O Si O Si Si O O Si Si Si O O O O O Si O O O O O O O O Si O O O Si O O O O O O O O Si O O O Si Si O Si Si Si O Si O Si O O O O O Hf O O O Hf O Hf O O O O O O O Hf O O O Hf Hf O O O O Hf O O O O O O Hf Hf O Hf O Hf O O Hf O O Hf Hf O O Hf O Hf O Hf O Hf O Hf O O Hf O Hf O O Hf O O O O O O O Hf Hf Sc Nd Nd O Sc O O Sc O O O O O O O O Sc Nd O Nd", "tags": "10101100000011110010110100110001001100111010000101011100101101001011011021122222121211221221222121211111111222211122211221121112221212122121121111111111111111111111", "positions_angstrom": [[9.365, 7.368, 10.197], [6.463, 9.793, 5.228], [8.372, 5.894, 12.289], [7.145, 3.904, 5.608], [2.203, 8.53, 15.127], [9.319, 0.771, 8.983], [5.062, 9.721, 6.066], [4.737, 3.018, 6.152], [2.286, 0.317, 6.145], [1.471, 7.931, 7.414], [6.609, 5.971, 8.501], [3.157, 4.156, 7.882], [1.453, 2.78, 13.575], [8.508, 6.105, 10.682], [1.185, 8.103, 9.018], [3.83, 3.507, 17.803], [5.326, 6.929, 8.126], [5.747, 4.28, 6.343], [7.247, 2.618, 11.929], [3.699, 2.698, 7.341], [0.062, 8.52, 10.138], [4.792, 1.52, 11.075], [3.79, 0.089, 5.509], [3.391, 9.45, 14.464], [8.681, 3.822, 6.176], [6.807, 9.943, 8.495], [9.868, 9.963, 9.755], [3.102, 0.082, 9.855], [4.597, 8.189, 5.956], [6.177, 4.528, 7.894], [0.676, 4.201, 8.52], [3.669, 1.582, 9.876], [8.748, 3.639, 7.796], [8.982, 10.395, 5.288], [9.187, 2.308, 15.957], [9.128, 7.83, 13.946], [1.889, 9.407, 6.857], [8.011, 6.479, 7.78], [9.743, 2.185, 9.756], [7.7, 0.764, 8.91], [2.211, 4.166, 9.204], [4.516, 2.015, 8.56], [4.239, 6.787, 12.74], [9.978, 0.842, 7.505], [9.97, 1.032, 5.889], [5.452, 10.163, 7.605], [8.366, 7.775, 5.466], [1.288, 2.703, 16.922], [2.732, 6.909, 7.162], [0.726, 8.635, 11.577], [0.962, 0.732, 5.281], [7.672, 0.196, 15.502], [2.477, 2.71, 9.951], [5.662, 2.41, 12.16], [9.45, 2.54, 5.529], [2.49, 1.681, 7.019], [2.659, 5.349, 10.181], [7.912, 9.303, 5.807], [8.231, 6.512, 13.877], [6.996, 6.027, 10.066], [9.066, 6.73, 6.52], [5.009, 7.083, 14.131], [4.341, 6.862, 6.817], [4.889, 5.607, 5.912], [8.997, 0.747, 16.248], [9.337, 5.275, 5.838], [9.749, 3.668, 9.048], [6.235, 9.257, 9.845], [0.046, 7.358, 6.85], [0.459, 1.553, 13.09], [9.253, 4.662, 10.277], [7.828, 9.237, 7.44], [9.571, 9.425, 22.232], [3.001, 5.776, 17.979], [2.698, 2.404, 14.53], [0.184, 0.675, 21.953], [6.903, 7.674, 23.323], [5.752, 2.425, 23.762], [4.312, 2.423, 22.243], [2.943, 9.416, 23.705], [3.755, 9.399, 20.056], [0.499, 5.925, 23.768], [3.862, 8.067, 17.815], [5.752, 5.928, 23.762], [4.922, 3.819, 12.316], [0.369, 3.786, 14.287], [6.904, 4.176, 23.328], [2.942, 5.92, 23.716], [4.144, 2.492, 20.1], [0.185, 4.173, 21.956], [9.569, 2.425, 22.235], [2.858, 7.401, 19.576], [2.906, 0.673, 21.758], [5.432, 4.173, 21.947], [2.943, 2.415, 23.721], [2.919, 9.82, 12.998], [9.57, 5.925, 22.231], [6.825, 2.385, 19.912], [0.5, 2.422, 23.772], [3.774, 0.135, 15.53], [6.388, 0.549, 18.057], [6.48, 7.99, 17.993], [9.279, 5.941, 20.126], [5.786, 0.674, 15.185], [2.42, 7.004, 16.503], [1.613, 2.696, 19.673], [0.022, 6.13, 18.499], [5.433, 7.671, 21.937], [4.315, 5.921, 22.242], [2.909, 7.661, 21.757], [8.191, 2.429, 23.7], [7.817, 7.682, 19.615], [1.31, 7.897, 18.215], [6.872, 5.892, 19.559], [1.652, 7.67, 23.342], [1.65, 4.17, 23.348], [8.159, 4.175, 21.744], [1.052, 0.31, 18.788], [8.004, 4.154, 19.567], [8.159, 0.679, 21.743], [6.9, 0.676, 23.326], [9.618, 4.275, 18.127], [2.666, 0.912, 19.72], [8.191, 9.426, 23.693], [5.485, 2.38, 18.366], [4.171, 5.917, 20.115], [7.863, 0.623, 19.69], [2.907, 4.163, 21.764], [0.501, 9.423, 23.77], [4.316, 9.421, 22.234], [9.255, 9.459, 20.001], [1.652, 0.671, 23.344], [1.479, 5.819, 19.9], [0.188, 7.676, 21.948], [2.894, 4.265, 19.549], [5.752, 9.425, 23.756], [8.192, 5.929, 23.695], [6.623, 9.439, 20.056], [8.162, 7.673, 21.741], [3.827, 0.776, 18.088], [5.262, 2.217, 16.207], [5.43, 0.675, 21.941], [3.075, 2.078, 16.418], [5.228, 9.46, 18.555], [0.072, 2.218, 18.438], [9.198, 3.339, 12.558], [5.494, 5.894, 17.602], [9.003, 0.68, 17.941], [3.41, 4.976, 11.987], [9.308, 2.356, 20.067], [8.638, 5.191, 14.74], [10.3, 9.406, 18.088], [9.205, 7.614, 18.111], [6.599, 6.745, 14.177], [4.185, 6.445, 15.425], [5.632, 1.375, 13.445], [10.206, 10.159, 16.057], [6.724, 3.92, 17.929], [4.916, 8.753, 14.396], [0.71, 5.92, 16.5], [9.977, 4.193, 15.933], [0.298, 9.516, 13.598], [1.928, 3.778, 12.4], [4.221, 9.121, 10.981]]}, "structure_after_r2SCAN": {"cell_angstrom": [10.5, 10.5, 29.0], "elements": "O O O O O Si Si O Si Si Si O Si Si O O O Si O Si Si O O Si Si Si O O O O O Si O O O O O O O O Si O O O Si O O O O O O O O Si O O O Si Si O Si Si Si O Si O Si O O O O O Hf O O O Hf O Hf O O O O O O O Hf O O O Hf Hf O O O O Hf O O O O O O Hf Hf O Hf O Hf O O Hf O O Hf Hf O O Hf O Hf O Hf O Hf O Hf O O Hf O Hf O O Hf O O O O O O O Hf Hf Sc Nd Nd O Sc O O Sc O O O O O O O O Sc Nd O Nd", "tags": "10101100000011110010110100110001001100111010000101011100101101001011011021122222121211221221222121211111111222211122211221121112221212122121121111111111111111111111", "positions_angstrom": [[9.391, 7.38, 10.214], [6.463, 9.793, 5.228], [8.435, 5.866, 12.295], [7.145, 3.904, 5.608], [2.248, 8.812, 15.011], [9.317, 0.76, 8.976], [5.062, 9.721, 6.066], [4.737, 3.018, 6.152], [2.286, 0.317, 6.145], [1.471, 7.931, 7.414], [6.609, 5.971, 8.501], [3.157, 4.156, 7.882], [1.25, 2.738, 13.46], [8.529, 6.125, 10.691], [1.171, 8.097, 9.004], [3.914, 3.906, 17.717], [5.326, 6.929, 8.126], [5.747, 4.28, 6.343], [7.172, 2.488, 11.72], [3.699, 2.698, 7.341], [0.091, 8.529, 10.141], [4.709, 1.378, 11.052], [3.79, 0.089, 5.509], [3.485, 9.694, 14.356], [8.681, 3.822, 6.176], [6.807, 9.943, 8.495], [9.876, 9.971, 9.762], [3.049, 0.037, 9.747], [4.597, 8.189, 5.956], [6.177, 4.528, 7.894], [0.676, 4.201, 8.52], [3.612, 1.528, 9.82], [8.748, 3.639, 7.796], [8.982, 10.395, 5.288], [9.515, 2.549, 16.266], [9.087, 8.05, 13.729], [1.889, 9.407, 6.857], [8.011, 6.479, 7.78], [9.731, 2.202, 9.761], [7.704, 0.775, 8.892], [2.2, 4.149, 9.185], [4.516, 2.015, 8.56], [4.191, 6.807, 12.62], [9.978, 0.842, 7.505], [9.97, 1.032, 5.889], [5.452, 10.163, 7.605], [8.366, 7.775, 5.466], [1.444, 3.326, 16.928], [2.732, 6.909, 7.162], [0.798, 8.65, 11.551], [0.962, 0.732, 5.281], [7.852, 0.787, 15.174], [2.455, 2.694, 9.935], [5.602, 2.377, 12.034], [9.45, 2.54, 5.529], [2.49, 1.681, 7.019], [2.576, 5.35, 10.154], [7.912, 9.303, 5.807], [8.241, 6.699, 13.785], [7.022, 6.028, 10.065], [9.066, 6.73, 6.52], [4.998, 7.188, 13.97], [4.341, 6.862, 6.817], [4.889, 5.607, 5.912], [9.122, 1.005, 16.128], [9.337, 5.275, 5.838], [9.754, 3.68, 9.021], [6.264, 9.268, 9.851], [0.046, 7.358, 6.85], [0.31, 1.515, 12.848], [9.258, 4.671, 10.247], [7.828, 9.237, 7.44], [9.547, 9.705, 22.05], [2.937, 6.071, 17.851], [2.334, 2.202, 14.522], [0.16, 0.955, 21.771], [6.879, 7.954, 23.141], [5.727, 2.705, 23.581], [4.288, 2.703, 22.061], [2.919, 9.696, 23.523], [3.748, 9.686, 19.853], [0.475, 6.205, 23.586], [3.823, 8.326, 17.633], [5.728, 6.208, 23.581], [4.888, 3.804, 12.066], [0.037, 3.7, 14.044], [6.88, 4.455, 23.146], [2.918, 6.2, 23.534], [4.109, 2.755, 19.94], [0.161, 4.453, 21.774], [9.544, 2.705, 22.053], [2.824, 7.678, 19.406], [2.882, 0.953, 21.576], [5.408, 4.453, 21.765], [2.919, 2.695, 23.54], [2.922, 10.126, 12.939], [9.546, 6.205, 22.049], [6.801, 2.604, 19.723], [0.476, 2.702, 23.59], [4.008, 0.248, 15.509], [6.279, 0.831, 17.642], [6.411, 8.225, 17.837], [9.25, 6.235, 19.95], [5.878, 1.069, 15.234], [2.428, 7.261, 16.332], [1.558, 2.967, 19.568], [-0.005, 6.424, 18.327], [5.409, 7.951, 21.755], [4.29, 6.201, 22.06], [2.885, 7.941, 21.575], [8.166, 2.709, 23.518], [7.775, 7.957, 19.426], [1.284, 8.171, 18.061], [6.845, 6.165, 19.429], [1.628, 7.95, 23.16], [1.626, 4.45, 23.166], [8.135, 4.455, 21.562], [1.012, 0.638, 18.554], [7.998, 4.442, 19.382], [8.135, 0.959, 21.561], [6.876, 0.956, 23.144], [9.584, 4.606, 17.964], [2.588, 1.22, 19.564], [8.166, 9.706, 23.511], [5.463, 2.681, 18.215], [4.147, 6.194, 19.932], [7.857, 0.878, 19.517], [2.883, 4.443, 21.582], [0.476, 9.703, 23.588], [4.292, 9.701, 22.052], [9.253, 9.717, 19.872], [1.628, 0.951, 23.162], [1.432, 6.115, 19.753], [0.163, 7.956, 21.766], [2.81, 4.536, 19.38], [5.728, 9.705, 23.574], [8.167, 6.209, 23.513], [6.583, 9.773, 19.796], [8.137, 7.953, 21.559], [3.728, 1.154, 17.912], [5.152, 2.675, 16.017], [5.406, 0.955, 21.759], [3.068, 2.406, 16.34], [5.171, 9.73, 18.297], [0.019, 2.542, 18.181], [9.146, 3.183, 12.168], [5.378, 6.124, 17.572], [8.91, 0.745, 17.77], [3.375, 4.996, 11.912], [9.28, 2.623, 19.841], [8.648, 5.588, 14.878], [10.303, 9.651, 17.939], [9.164, 7.894, 17.944], [6.585, 6.869, 13.961], [4.205, 6.615, 15.321], [5.544, 1.535, 13.436], [10.273, 10.383, 15.897], [6.714, 4.208, 17.785], [4.891, 8.845, 14.097], [0.719, 6.203, 16.309], [10.044, 4.519, 15.771], [0.366, 9.631, 13.492], [1.93, 3.777, 12.446], [4.286, 9.305, 11.068]]}, "notes_on_the_results": {"known_limit": "Where our DFT code holds a lanthanide's 4f shell in the core, it uses pslibrary's PAW files with an added f projector. That projector was set by agreement with VASP, so a repeat in VASP isn't wholly independent. "}, "run_times": ["melt and quench of 2 cells with the learned potential PET-MAD, 64 runs (164 atoms): 2,202 to 6,378 s each on 4 vCPUs (AMD EPYC, Intel Xeon).", "r²SCAN relaxation in our DFT code, 128 runs (164 atoms): 132 to 704 s each on 16 vCPUs (AMD EPYC, Intel Xeon).", "HSE06 single point in our DFT code, 4 runs (164 atoms): 435 to 778 s each on 16 vCPUs (AMD EPYC)."]}